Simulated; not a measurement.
{"formula": "Ta3NbC", "space_group": "C2/m", "property": "electric field gradients and quadrupole couplings", "method": {"name": "r²SCAN", "program": "dft", "known_error": "In our tests on 74 crystals, 83 quadrupole couplings of various elements lay typically 10% from the measured ones, and within 25% four times in five, though small ones can be far off."}, "notes": ["The gradients are for atoms at rest. Vzz is the tensor's principal value of largest size. A coupling is the size of eQVzz/h, for the isotope's tabulated quadrupole moment Q (Stone, IAEA, INDC(NDS)-0833, 2021). A site's number counts its element's sites in the structure's order.", "Spin–orbit coupling is left out, which can move the gradients at and beside Ta. In our tests it moved some heavy elements' by next to nothing, and Bi's in Bi₂Se₃ by over half."], "caution": "Some of these results are doubtful; see the notes after them.", "structure": {"cell": {"a": 19.515, "b": 3.199, "c": 5.127, "beta": 102.43}, "sites": [["Ta", "4i", 0.0573, 0, 0.2917], ["Ta", "4i", 0.1837, 0, 0.8615], ["Ta", "4i", 0.3161, 0, 0.638], ["Nb", "4i", 0.4415, 0, 0.2079], ["C", "4i", 0.25, 0, 0.25]], "relaxed_in": "r²SCAN", "starting_structure": "a calculated one from the Alexandria database"}, "values": {"sites": {"Ta1": {"Vzz_1e21_V_per_m2": 7.55, "asymmetry": 0.77, "isotope": "181Ta", "quadrupole_coupling_size_MHz": 579, "highest_NQR_line_MHz": 116}, "Ta2": {"Vzz_1e21_V_per_m2": -8.09, "asymmetry": 0.32, "isotope": "181Ta", "quadrupole_coupling_size_MHz": 620, "highest_NQR_line_MHz": 132}, "Ta3": {"Vzz_1e21_V_per_m2": -8.07, "asymmetry": 0.28, "isotope": "181Ta", "quadrupole_coupling_size_MHz": 619, "highest_NQR_line_MHz": 132}, "Nb": {"Vzz_1e21_V_per_m2": 3.4, "asymmetry": 0.06, "Vzz_axis": "at 39° to its shortest bond (to Ta)", "isotope": "93Nb", "quadrupole_coupling_size_MHz": 26.3, "highest_NQR_line_MHz": 4.38}, "C": {"Vzz_1e21_V_per_m2": -0.96, "asymmetry": 0.13}}}, "ground_state": {"method": "r²SCAN", "program": "dft", "energy_above_hull_meV_per_atom": 90, "magnetic_order": "none"}, "notes_on_the_results": {"notes": ["By Löwdin's projections, Nb's d orbitals hold 4.40 electrons, and dxy + dx²−y² − (dxz + dyz)/2 − dz² is −0.10, with z along the axis of Vzz. These counts move charge from anions to cations, so they compare only between sites with like neighbours, and to about 0.03 electron. A positive imbalance makes Vzz more positive, but uneven p orbitals, which aren't counted, often outweigh it.", "At Ta1, Ta2, Ta3 and C, a coarser mesh of k-points may change the gradient by up to a quarter, or by 0.04 × 10²¹ V/m² where it is small."]}, "run_times": {"this_property": ["r²SCAN single point with electric field gradients, 2 runs (10 atoms): 18 s (1,280 k-points) and 36 s (2,592 k-points) on 16 vCPUs (AMD EPYC).", "r²SCAN single point (10 atoms, 560 k-points): 15 s on 16 vCPUs (AMD EPYC).", "Together these used 18 vCPU-minutes."]}}